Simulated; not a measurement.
{"formula": "CuInSnS4", "space_group": "Imma", "property": "infrared spectrum", "method": {"name": "r²SCAN, from the harmonic vibrations at Γ and the Born charges", "program": "dft", "known_error": "In our tests of r²SCAN on 200 measured infrared and Raman lines of 41 crystals, half of the frequencies were within 1.6% and nine in ten within 7%, soft ones worst, but no intensity was compared with a measurement."}, "notes": ["By symmetry, the optical modes are 5Ag + 2B1g + 4B2g + 4B3g, seen in Raman spectra alone; 8B1u + 6B2u + 6B3u, seen in infrared spectra alone; and 4Au, seen in neither.", "Only a few kinds of bond are examined in naming a mode's motion, so it may also stretch others.", "The lines are at their harmonic, transverse frequencies. Stability away from Γ wasn't calculated. Intensities are areas, averaged over directions and for a mole of the formula as it's written. A relative one has the largest as 100, and is null where symmetry forbids the line. Brackets give the direction of the field that is absorbed. Only the main shares of the kinetic energy are given.", "The values leave out spin–orbit coupling.", "The remaining notes are on the crystal's structure and ground state.", "r²SCAN puts Cu's and Ag's filled d levels too high, so such a compound's gap is typically 0.6 to 1.1 eV too narrow, and can close."], "structure": {"cell": {"a": 7.462, "b": 7.426, "c": 10.51}, "sites": [["Cu", "4e", 0, 0.25, 0.6164], ["In", "4a", 0, 0, 0], ["Sn", "4c", 0.25, 0.25, 0.25], ["S", "8h", 0, 0.0054, 0.2512], ["S", "8i", 0.2446, 0.25, 0.0065]], "relaxed_in": "r²SCAN", "starting_structure": "a calculated one from the Materials Project"}, "values": {"infrared_active_lines": 20, "strongest_line_cm-1": 219, "its_intensity_km_per_mol": 718, "total_intensity_km_per_mol": 2181, "highest_polar_longitudinal_frequency_cm-1": 353, "lines": [{"frequency_cm-1": 56, "symmetry": "B2u (∥ b)", "relative_intensity": 0, "raman_active": false, "kinetic_energy": "In 69%, Sn 19%"}, {"frequency_cm-1": 59, "symmetry": "Au", "relative_intensity": null, "raman_active": false, "kinetic_energy": "In 48%, Sn 38%"}, {"frequency_cm-1": 63, "symmetry": "B3u (∥ a)", "relative_intensity": 0, "raman_active": false, "kinetic_energy": "Sn 61%, In 25%"}, {"frequency_cm-1": 78, "symmetry": "B2u (∥ b)", "relative_intensity": 0, "raman_active": false, "kinetic_energy": "Cu 63%, In 30%"}, {"frequency_cm-1": 87, "symmetry": "B1u (∥ c)", "relative_intensity": 0, "raman_active": false, "kinetic_energy": "Cu 52%, In 23%, Sn 16%"}, {"frequency_cm-1": 89, "symmetry": "B3g", "relative_intensity": null, "raman_active": true, "kinetic_energy": "Cu 98%"}, {"frequency_cm-1": 94, "symmetry": "B1u (∥ c)", "relative_intensity": 0, "raman_active": false, "kinetic_energy": "In 54%, Sn 38%"}, {"frequency_cm-1": 94, "symmetry": "Au", "relative_intensity": null, "raman_active": false, "kinetic_energy": "Sn 53%, In 40%"}, {"frequency_cm-1": 94, "symmetry": "B3u (∥ a)", "relative_intensity": 3, "raman_active": false, "kinetic_energy": "Cu 45%, Sn 45%"}, {"frequency_cm-1": 102, "symmetry": "Ag", "relative_intensity": null, "raman_active": true, "kinetic_energy": "Cu 95%"}, {"frequency_cm-1": 112, "symmetry": "B2g", "relative_intensity": null, "raman_active": true, "kinetic_energy": "Cu 92%"}, {"frequency_cm-1": 148, "symmetry": "B2u (∥ b)", "relative_intensity": 7, "raman_active": false, "kinetic_energy": "In 44%, Cu 21%, Sn 19%"}, {"frequency_cm-1": 160, "symmetry": "B1u (∥ c)", "relative_intensity": 4, "raman_active": false, "kinetic_energy": "In 32%, Cu 31%, Sn 26%"}, {"frequency_cm-1": 172, "symmetry": "B3u (∥ a)", "relative_intensity": 0, "raman_active": false, "kinetic_energy": "Cu 37%, In 28%, Sn 27%"}, {"frequency_cm-1": 195, "symmetry": "B3g", "relative_intensity": null, "raman_active": true, "kinetic_energy": "S 100%"}, {"frequency_cm-1": 196, "symmetry": "B1g", "relative_intensity": null, "raman_active": true, "kinetic_energy": "S 100%"}, {"frequency_cm-1": 199, "symmetry": "B2g", "relative_intensity": null, "raman_active": true, "kinetic_energy": "S 100%"}, {"frequency_cm-1": 201, "symmetry": "B1u (∥ c)", "relative_intensity": 5, "raman_active": false, "kinetic_energy": "In 45%, Sn 44%"}, {"frequency_cm-1": 207, "symmetry": "Ag", "relative_intensity": null, "raman_active": true, "kinetic_energy": "S 99%"}, {"frequency_cm-1": 209, "symmetry": "B1g", "relative_intensity": null, "raman_active": true, "kinetic_energy": "S 100%"}, {"frequency_cm-1": 219, "symmetry": "B3u (∥ a)", "relative_intensity": 100, "raman_active": false, "kinetic_energy": "S 74%, Sn 19%"}, {"frequency_cm-1": 230, "symmetry": "B1u (∥ c)", "relative_intensity": 68, "raman_active": false, "kinetic_energy": "S 68%, Sn 27%"}, {"frequency_cm-1": 231, "symmetry": "B2u (∥ b)", "relative_intensity": 61, "raman_active": false, "kinetic_energy": "S 75%"}, {"frequency_cm-1": 241, "symmetry": "Au", "relative_intensity": null, "raman_active": false, "kinetic_energy": "S 87%"}, {"frequency_cm-1": 243, "symmetry": "B2u (∥ b)", "relative_intensity": 4, "raman_active": false, "kinetic_energy": "S 86%"}, {"frequency_cm-1": 249, "symmetry": "B3g", "relative_intensity": null, "raman_active": true, "kinetic_energy": "S 98%", "motion": "stretches Cu–S"}, {"frequency_cm-1": 253, "symmetry": "B3u (∥ a)", "relative_intensity": 3, "raman_active": false, "kinetic_energy": "S 84%"}, {"frequency_cm-1": 258, "symmetry": "Ag", "relative_intensity": null, "raman_active": true, "kinetic_energy": "S 97%", "motion": "stretches Cu–S"}, {"frequency_cm-1": 263, "symmetry": "B2g", "relative_intensity": null, "raman_active": true, "kinetic_energy": "S 94%"}, {"frequency_cm-1": 293, "symmetry": "B1u (∥ c)", "relative_intensity": 11, "raman_active": false, "kinetic_energy": "S 88%"}, {"frequency_cm-1": 293, "symmetry": "Au", "relative_intensity": null, "raman_active": false, "kinetic_energy": "S 93%"}, {"frequency_cm-1": 302, "symmetry": "B2u (∥ b)", "relative_intensity": 18, "raman_active": false, "kinetic_energy": "S 74%, Sn 19%", "motion": "stretches Cu–S"}, {"frequency_cm-1": 303, "symmetry": "Ag", "relative_intensity": null, "raman_active": true, "kinetic_energy": "S 100%"}, {"frequency_cm-1": 303, "symmetry": "B3g", "relative_intensity": null, "raman_active": true, "kinetic_energy": "S 100%"}, {"frequency_cm-1": 306, "symmetry": "B2g", "relative_intensity": null, "raman_active": true, "kinetic_energy": "S 98%"}, {"frequency_cm-1": 308, "symmetry": "B1u (∥ c)", "relative_intensity": 6, "raman_active": false, "kinetic_energy": "S 83%"}, {"frequency_cm-1": 319, "symmetry": "B3u (∥ a)", "relative_intensity": 10, "raman_active": false, "kinetic_energy": "S 79%", "motion": "stretches Cu–S"}, {"frequency_cm-1": 352, "symmetry": "B1u (∥ c)", "relative_intensity": 1, "raman_active": false, "kinetic_energy": "S 94%", "motion": "stretches Cu–S"}, {"frequency_cm-1": 353, "symmetry": "Ag", "relative_intensity": null, "raman_active": true, "kinetic_energy": "S 100%", "motion": "stretches Cu–S"}]}, "ground_state": {"method": "r²SCAN", "program": "dft", "energy_above_hull_meV_per_atom": 0, "magnetic_order": "none"}, "notes_on_the_results": {"notes": ["The Born charges, as means over directions and each element's atoms, are 0.60 for Cu, 3.37 for In, 3.98 for Sn and −1.99 for S. A line's dipole needn't follow from the mean Born charges, since their principal values run from 2.63 to 4.40 for In and from 3.24 to 5.09 for Sn."]}, "run_times": {"this_property": ["r²SCAN DFPT Γ-point phonons, permittivity and Born charges with their ground state (14 atoms, 72 k-points, 7×7×7 k-mesh for the density and further k-points of its own for the field's response): 3.7 min on 16 vCPUs (AMD EPYC)."]}}